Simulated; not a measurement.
{"formula": "Y2InAlC", "space_group": "P4/mmm", "property": "optical response and colour of a metal", "method": {"name": "r²SCAN", "program": "dft", "known_error": "In our tests on 21 metals, its reflectance near 633 nm missed the measured one by 4 percentage points in the median, but by 19 to 28 in copper, TiN and AuAl₂, and in an earlier test by 38 in VN."}, "notes": ["The spectrum is that of independent particles, without local fields or spin–orbit coupling. The free electrons' damping isn't calculated, but taken as 0.1 eV. The transitions between bands are smeared by 0.1 eV, and their lifetimes, which would smooth peaks and dips, are left out.", "A reflectance is a flat surface's at normal incidence, and the colour is that of its mirror reflection in daylight. They and ε are means over polarisations. The film is free-standing and has that mean ε, and the sunlight is AM1.5G. The sphere is far smaller than the wavelength, and a value for a range is a mean over photon energy. The dip is the lowest clear local minimum from 390 to 750 nm, and its place is only rough.", "The lowest plasmon is taken as the first energy at which ε₁ rises through zero with an ε₂ under 2, or under 5 if that zero is sharp. The strongest peak of energy loss can lie far higher. Over 8 eV ε₁ often grazes zero, so the plasmon can be many eV wide, and another zero could have counted. Its energy hasn't been tested against measurement."], "values": {"unscreened_plasma_energy_of_free_electrons_eV": 2.89, "least_unscreened_plasma_energy_over_polarisations_eV": 2.84, "polarisation_of_plasmon_and_onset": "none, as they are those of the mean ε", "lowest_plasmon_eV": 14.06, "interband_onset_eV": null, "reflectance_percent": {"450 nm": 56, "550 nm": 54, "633 nm": 58, "650 nm": 57}, "permittivity_at_633_nm": {"ε1": -0.51, "ε2": 25}, "dip_in_reflectance": {"wavelength_nm": 520, "reflectance_percent": 53}, "interband_ε2": {"0.5 eV": 13, "0.75 eV": 24, "1 eV": 26, "1.25 eV": 31, "1.5 eV": 30, "2 eV": 24, "3 eV": 11, "5 eV": 6.2}, "plasmonic_quality_−ε1/ε2_at_633_nm": 0.02, "colour_CIELAB": {"L*": 79, "a*": 4, "b*": 0, "C*": 4}, "sunlight_absorbed_by_an_opaque_piece_percent": 45, "daylight_through_a_10_nm_film_percent": 23, "width_of_hyperbolic_range_eV": 0.0, "absorption_of_a_small_sphere_in_water_um2_per_um3": {"400 to 700 nm": 16, "700 to 1350 nm": 3.9}, "mean_interband_ε2_from_800_to_2500_nm": 26}, "structure": {"cell": {"a": 5.058, "c": 3.968}, "sites": [["Y", "2e", 0, 0.5, 0.5], ["In", "1a", 0, 0, 0], ["Al", "1c", 0.5, 0.5, 0], ["C", "1d", 0.5, 0.5, 0.5]], "relaxed_in": "r²SCAN", "starting_structure": "a calculated one from the Alexandria database"}, "ground_state": {"method": "r²SCAN", "program": "dft", "energy_above_hull_meV_per_atom": 60, "magnetic_order": "none"}, "notes_on_the_results": {"notes": ["The free electrons' plasma energy is 2.89 eV (2.8 across c and 3.0 along c). The mean ε₁ first rises through zero at 0.44 eV, but with an ε₂ of 18 that is too damped to count as a plasmon. The lowest zero that is sharp, or has little loss, is the plasmon at 14.06 eV.", "Up to 8 eV, the mean ε₂ of the transitions between bands has local peaks of 33 at 1.4 eV and 6.4 at 6.3 eV. It is already over 1 at 0.3 eV, the lowest energy that is looked at, so no onset is given. A clear window, in which it stays under 1 just above the plasmon, is looked for only where the plasmon lies under 5 eV.", "Between 0.5 and 5 eV, a small sphere of it in water absorbs with its most prominent peak at 4.00 eV, where its cross-section for each volume is 62 μm² per μm³ and ε is −1.7 + 6.2i. By 5 eV that cross-section has risen further, to 75. The sphere's plasmon needs ε₁ near −3.5 and a small ε₂.", "From 5.57 eV to 6.29 eV, ε₁ is negative for one polarisation and positive for another, and that is the widest of several such stretches. But to count as hyperbolic it has to be larger in size than ε₂ in both, and no such range is 0.05 eV wide. Within that stretch it comes nearest at 5.88 eV, where ε is −1.1 + 4.9i across c and 1.3 + 5.0i along c."]}, "run_times": {"this_property": ["r²SCAN single point with independent-particle optics (5 atoms, 588 k-points, 294-point k-mesh for the optics, 62 bands, k·p interpolation between the k-points): 29 s on 4 vCPUs (AMD EPYC)."]}}